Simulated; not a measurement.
{"formula": "PtSbS", "space_group": "Pca2_1", "property": "optical response and colour of a metal", "method": {"name": "r²SCAN", "program": "dft", "known_error": "In our tests on 21 metals, its reflectance near 633 nm missed the measured one by 4 percentage points in the median, but by 19 to 28 in copper, TiN and AuAl₂, and in an earlier test by 38 in VN."}, "notes": ["The spectrum is that of independent particles, without local fields or spin–orbit coupling. The free electrons' damping isn't calculated, but taken as 0.1 eV. The transitions between bands are smeared by 0.1 eV, and their lifetimes, which would smooth peaks and dips, are left out.", "A reflectance is a flat surface's at normal incidence, and the colour is that of its mirror reflection in daylight. They and ε are means over polarisations. The film is free-standing and has that mean ε, and the sunlight is AM1.5G. The sphere is far smaller than the wavelength, and a value for a range is a mean over photon energy.", "The lowest plasmon is taken as the first energy at which ε₁ rises through zero with an ε₂ under 2, or under 5 if that zero is sharp. The strongest peak of energy loss can lie far higher. Over 8 eV ε₁ often grazes zero, so the plasmon can be many eV wide, and another zero could have counted. Its energy hasn't been tested against measurement."], "caution": "The crystal's structure or ground state is in some doubt; see the notes after the results.", "structure": {"cell": {"a": 6.131, "b": 6.088, "c": 6.715}, "sites": [["Pt", "4a", -0.0093, 0.2431, 0], ["Sb", "4a", 0.1093, 0.6332, 0.1297], ["S", "4a", 0.1363, 0.1258, 0.4336]], "relaxed_in": "r²SCAN", "starting_structure": "a calculated one from the Alexandria database"}, "values": {"unscreened_plasma_energy_of_free_electrons_eV": 2.33, "least_unscreened_plasma_energy_over_polarisations_eV": 1.67, "polarisation_of_plasmon_and_onset": "along c", "lowest_plasmon_eV": 18.39, "interband_onset_eV": null, "reflectance_percent": {"450 nm": 41, "550 nm": 44, "633 nm": 49, "650 nm": 49}, "permittivity_at_633_nm": {"ε1": 6.0, "ε2": 19}, "interband_ε2": {"0.5 eV": 43, "0.75 eV": 16, "1 eV": 12, "1.25 eV": 15, "1.5 eV": 14, "2 eV": 18, "3 eV": 14, "5 eV": 9.4}, "colour_CIELAB": {"L*": 73, "a*": 3, "b*": 4, "C*": 5}, "sunlight_absorbed_by_an_opaque_piece_percent": 54, "daylight_through_a_10_nm_film_percent": 32, "width_of_hyperbolic_range_eV": 0.16, "absorption_of_a_small_sphere_in_water_um2_per_um3": {"400 to 700 nm": 13, "700 to 1350 nm": 5.4}, "mean_interband_ε2_from_800_to_2500_nm": 17}, "ground_state": {"method": "r²SCAN", "program": "dft", "energy_above_hull_meV_per_atom": 37, "magnetic_order": "none"}, "notes_on_the_results": {"notes": ["The free electrons' plasma energy is 2.33 eV (1.7 along a, 1.7 along b and 3.3 along c). The plasmon is given for light polarised along c, where the crystal conducts best. That polarisation's ε₁ first rises through zero at 1.07 eV, but with an ε₂ of 5.3 that is too damped to count as a plasmon. The lowest zero that is sharp, or has little loss, is the plasmon at 18.39 eV.", "Up to 8 eV, the mean ε₂ of the transitions between bands has local peaks of 19 at 1.9 eV and 14 at 3.0 eV. For light polarised along c, the ε₂ of the transitions between bands is already over 1 at 0.3 eV, the lowest energy that is looked at, so no onset is given. A clear window, in which it stays under 1 just above the plasmon, is looked for only where the plasmon lies under 5 eV.", "At 633 nm, by axis, ε is 10 + 20i along a, 7.5 + 14i along b and 0.06 + 23i along c. Depending on the polarisation, it reflects 48% along a, 42% along b and 56% along c, a contrast of 14 points.", "Between 0.5 and 5 eV, a small sphere of it in water absorbs with its most prominent peak at 1.02 eV, where its cross-section for each volume is 8.7 μm² per μm³ and ε is −3.5 + 5.3i for the polarisation that absorbs most. By 5 eV that cross-section has risen further, to 45. The sphere's plasmon needs ε₁ near −3.5 and a small ε₂.", "From 0.83 eV to 0.99 eV the crystal is hyperbolic: ε₁ is negative for one polarisation and positive for another, and in both larger in size than ε₂. The loss matters least at 0.96 eV, where ε is 15 + 12i along a, 15 + 21i along b and −8.3 + 5.9i along c. Its lower end is set by the positive ε₁, and just beyond it ε is 12 + 12i along a. Its upper end is set by the negative ε₁, and just beyond it ε is −5.1 + 5.4i along c.", "The remaining notes are on the crystal's structure and ground state.", "Another structure of this formula, one from the Materials Project in space group P2_13, lies 8 meV per atom below the crystal."]}, "run_times": {"this_property": ["r²SCAN single point with independent-particle optics (12 atoms, 250 k-points, 172 bands, k·p interpolation between the k-points): 5.8 min on 4 vCPUs (Intel Xeon)."]}}